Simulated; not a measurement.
{"formula": "Be2SnGeAs4", "space_group": "I-4", "property": "elastic stiffness", "method": {"name": "r²SCAN, from the stresses under strains of about 1% with the atoms relaxed, at 0 K", "program": "dft", "known_error": "In our tests of r²SCAN on semiconductors and insulators without moments, the bulk modulus was typically 6% from the measured one (167 crystals), and the shear modulus 4%, mostly too high (57)."}, "notes": ["The constants are the independent ones, in Voigt's notation, with x along a and y in the plane of a and b.", "The first three moduli are a polycrystal's, as Hill's means of Reuss's and Voigt's bounds, and they give the sound speeds and the Debye temperature. The hydrostatic bulk modulus is a single crystal's, in the limit of zero pressure. The minimum conductivity is Cahill's estimate of what vibrations alone would carry in the same solid fully disordered, at high temperature, and isn't the crystal's.", "An elastically stable crystal can still have unstable vibrations.", "The values leave out spin–orbit coupling.", "The remaining notes are on the crystal's structure and ground state.", "With spin–orbit coupling a gap in r²SCAN is usually too narrow, so it needn't be nearer the real one than the gap without."], "structure": {"cell": {"a": 5.509, "c": 11.079}, "sites": [["Be", "2a", 0, 0, 0], ["Be", "2c", 0, 0.5, 0.25], ["Sn", "2b", 0, 0, 0.5], ["Ge", "2d", 0, 0.5, 0.75], ["As", "8g", 0.21, 0.2363, 0.1298]], "relaxed_in": "r²SCAN", "starting_structure": "a calculated one from the Open Quantum Materials Database"}, "values": {"bulk_modulus_GPa": 71.9, "shear_modulus_GPa": 51.4, "young_modulus_GPa": 125, "poisson_ratio": 0.21, "elastically_stable": true, "elastic_constants_GPa": {"C11": 122, "C12": 48.0, "C13": 45.8, "C33": 123, "C44": 62.3, "C66": 64.3, "C16": 0.2}, "density_g_per_cm3": 5.03, "hydrostatic_bulk_modulus_GPa": 71.9, "bulk_modulus_bounds_GPa": [71.9, 71.9], "shear_modulus_bounds_GPa": [49.9, 53.0], "universal_anisotropy_index": 0.31, "bulk_over_shear_modulus": 1.4, "young_moduli_along_x_y_z_GPa": [96.1, 96.1, 98.7], "linear_compressibilities_along_x_y_z_per_TPa": [4.62, 4.62, 4.68], "longitudinal_sound_speed_km_per_s": 5.29, "transverse_sound_speed_km_per_s": 3.2, "mean_sound_speed_km_per_s": 3.54, "debye_temperature_K": 381, "minimum_lattice_thermal_conductivity_W_per_m_K": 0.85}, "ground_state": {"method": "r²SCAN", "program": "dft", "energy_above_hull_meV_per_atom": 11, "magnetic_order": "none"}, "notes_on_the_results": {"notes": ["The remaining notes are on the crystal's structure and ground state.", "At its size, the gap in r²SCAN is typically 20 to 40% too narrow, by our tests, and can be under half the real one."]}, "run_times": {"this_property": ["r²SCAN relaxation in a fixed cell for the elastic constants, 4 runs (8 atoms, 432 k-points): from 30 s to 53 s (both of those: 5 steps) on 16 vCPUs (AMD EPYC), summing to 2.7 min."]}}